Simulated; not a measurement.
{"formula": "RhTiRuO6", "space_group": "P-31c", "property": "relaxed structure and formation energy", "method": {"name": "r²SCAN", "program": "dft", "known_error": "On oxides and halides in our tests, it missed measured formation enthalpies by 0.07 eV per atom and volumes by 1% on average. Its competing phases and elements may have used any of our builds. Put on one zero, their energies agreed within 0.13 meV per atom in nine of ten, but about one magnetic run in fifty ended in another state."}, "notes": ["A learned potential took the relaxation's first steps, and DFT finished it. No distortion of lower symmetry was looked for, except any that an order of spins or orbitals brings, so the crystal may be unstable against one.", "The hull is built from a list of measured and predicted phases of these elements, in the same method. Most of those were relaxed by a learned potential and then loosely by DFT, which in a few left the potential's cell as it was.", "In our tests the cohesive energies of 22 transition metals missed by 0.4 eV per atom on average, and a compound carries its elements' errors in proportion.", "Through its 6 O, Rh shares edges with 3 Ti, and corners with 6 Ru. Through its 6 O, Ti shares edges with 3 Rh, and corners with 6 Ru. Through its 6 O, Ru shares corners with 6 Rh and 6 Ti.", "Our list of phases has no other structure of this formula, so none was compared.", "Without a U, r²SCAN can turn an insulating oxide or halide with moments into a metal.", "The calculation leaves out spin–orbit coupling, which is strong on Ru, and can change or remove the moments, and with them the order and any gap.", "r²SCAN can give a metal moments that are too large, or that the real one lacks, and can choose the wrong order."], "caution": "Some of these results are doubtful; see the notes after them.", "structure": {"cell": {"a": 4.918, "c": 8.772}, "sites": [["Rh", "2c", "1/3", "2/3", 0.25], ["Ti", "2d", "2/3", "1/3", 0.25], ["Ru", "2b", 0, 0, 0], ["O", "12i", 0.0108, 0.3339, 0.6247]], "relaxed_in": "r²SCAN", "before_relaxation": {"source": "a calculated one from the Alexandria database", "space_group": "P-31c", "cell": {"a": 4.977, "c": 8.858}, "sites": [["Rh", "2c", "1/3", "2/3", 0.25], ["Ti", "2d", "2/3", "1/3", 0.25], ["Ru", "2b", 0, 0, 0], ["O", "12i", 0.013, 0.3323, 0.6252]]}}, "values": {"formation_energy_eV_per_atom": -1.769, "energy_above_hull_meV_per_atom": 76, "cohesive_energy_eV_per_atom": 5.49, "band_gap_eV": 0.0, "states_at_fermi_level_per_eV_per_atom": 0.02, "unenhanced_sommerfeld_coefficient_mJ_per_K2_per_mol_of_atoms": 0.05, "density_g_per_cm3": 6.29, "volume_Å3_per_atom": 10.21, "magnetic_order": "antiferromagnetic", "kind_of_order_is_decided_in_this_method": true, "net_moment_μB_per_formula_unit": 0.0, "dimensions_of_bonding": 3, "is_polar": false, "nearest_neighbours_Å": {"Ru–O": 1.95, "Ti–O": 1.95, "Rh–O": 2.02}, "neighbours": {"Rh": "6 O at 2.02 Å [RhO₆ octahedron, angles 87 to 93°]", "Ti": "6 O at 1.95 Å [TiO₆ octahedron]", "Ru": "6 O at 1.95 Å [RuO₆ octahedron]", "O": "1 Ti at 1.95 Å, 1 Ru at 1.95 Å and 1 Rh at 2.02 Å"}, "shortest_distances_of_other_pairs_Å": {"Rh–Ti": 2.84, "Rh–Ru": 3.59, "Ti–Ru": 3.59}, "lowest_mixture_of_other_formulas": [{"formula": "RhRuO4", "space_group": "Cmmm", "share_of_atoms": 0.667, "formation_energy_eV_per_atom": -1.105, "structure_is_from": "OQMD"}, {"formula": "TiO2", "space_group": "I4_1/amd", "share_of_atoms": 0.333, "formation_energy_eV_per_atom": -3.326, "structure_is_from": "the Materials Project"}], "energy_above_that_mixture_meV_per_atom": 76}, "notes_on_the_results": {"notes": ["The states at the Fermi level are averaged over about 0.1 eV. Its bands overlap so little that this average may be what gives it most of them, so they and the Sommerfeld coefficient are only rough.", "The formation energy is relative to fcc Rh, ω-Ti (lower in r²SCAN than its usual form), hcp Ru and O₂ molecules.", "The TiO₂ in the mixture lies 14 meV per atom below its usual form, which is in space group P4_2/mnm (COD 9001681).", "A non-collinear magnetic order, of which none was calculated, is likely to be lower.", "Any gap is under 0.05 eV, as the valence and conduction bands touch or nearly do. They are at most 0.04 eV apart."]}, "run_times": {"relaxation_and_ground_state": ["The learned potential PET-MAD, first guess at the structure, which DFT may not use (18 atoms): 18 s on 4 vCPUs (AMD EPYC).", "r²SCAN single point, 6 runs (18 atoms): from 9 s (196 k-points, light settings) to 19 s (196 k-points, spin-polarised, light settings) on 4 vCPUs, summing to 85 s.", "r²SCAN single point, 10 runs (spin-polarised): from 7 s (18 atoms, 196 k-points, light settings) to 98 s (36 atoms, 224 k-points) on 16 vCPUs, summing to 4.6 min.", "r²SCAN relaxation, 2 runs (spin-polarised, 6 steps): 21 s (18 atoms, 320 k-points) and 47 s (36 atoms, 108 k-points) on 16 vCPUs (AMD EPYC).", "r²SCAN single point with band energies, 3 runs (36 atoms, 224 k-points, spin-polarised): from 50 s (bands at 9 k-points) to 2.8 min (bands at 199 k-points) on 16 vCPUs, summing to 4.5 min.", "Together these used 2.8 vCPU-hours."]}}